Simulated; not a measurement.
{"formula": "Ni3VSeS3", "space_group": "R3m", "property": "magnetic moments under pressure", "method": {"name": "r²SCAN, from cells of slightly less and more volume with the shape and atoms relaxed, at 0 K", "program": "dft", "known_error": "In our tests of r²SCAN on three strongly magnetic metals, the net moment's fall with pressure was within 12% of the measured one in two of them, but three times too small in YFe₂, and in 29 crystals whose d ln m/d ln V was 1 or more, another meta-GGA found no magnetic order in half, and typically differed by a factor of two in the rest."}, "notes": ["The remaining notes are on the crystal's structure and ground state.", "Without a U, r²SCAN can turn an insulating sulfide or selenide with moments into a metal, as r²SCAN did GaV₄S₈ in our tests, though most such metals had no gap in HSE06 either.", "r²SCAN can give a metal moments that are too large, or that the real one lacks, and can choose the wrong order."], "structure": {"cell": {"a": 7.516, "c": 9.056}, "sites": [["Ni", "9b", 0.1628, 0.8372, 0], ["V", "3a", 0, 0, 0.1708], ["Se", "3a", 0, 0, 0.4281], ["S", "9b", 0.1748, 0.8252, 0.7542]], "relaxed_in": "r²SCAN", "starting_structure": "a calculated one from the Open Quantum Materials Database"}, "values": {"log_moment_slope_with_log_volume": 1.0, "hydrostatic_bulk_modulus_GPa": 49.7}, "ground_state": {"method": "r²SCAN", "program": "dft", "energy_above_hull_meV_per_atom": 12, "magnetic_order": "ferromagnetic"}, "notes_on_the_results": {"notes": ["With 2% less and more volume (steps of 0.02 in ln V), and the shape and atoms relaxed, in the same magnetic order, the pressure changes by +1.03 and −0.96 GPa, which is a bulk modulus of 49.7 GPa. Each 1% of volume changes a by 0.38% and c by 0.24%.", "The integral of the spin density's size, which is 0.39 μB per atom, changes by −1.82% when squeezed and by +2.18% when stretched, so d ln m/d ln V is 1.00. The net moment changes by −0.020 and +0.019 μB per formula unit."]}, "run_times": {"this_property": ["r²SCAN relaxation in a fixed cell, 7 runs (8 atoms, 686 k-points, spin-polarised): from 20 s (2 steps) to 37 s (4 steps) on 16 vCPUs (AMD EPYC), summing to 3.5 min."]}}